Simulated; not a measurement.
{"material": "amorphous SiO₂/largely crystalline HfO₂ with an oxide layer of 75% Sn and 25% Ti", "family": "dipole layers between amorphous silica and largely crystalline hafnia", "design": {"dopant": "Ti", "codopant": "Sn", "share": 75}, "added_cations_1e14_per_cm2": {"Sn": 5.44, "Ti": 1.81}, "method": "Learned potentials made this structure. NEP89 quenched the two films, and PET-MAD relaxed them, and then, with every mass set to 25 u, melted the middle of the stack at 5000 K, held it at 3200 K for 4.5 ps, cooled it to 1400 K in 9 ps and then to 100 K, and relaxed it. r²SCAN at 500 eV (PAW, Γ point, dipole correction) then relaxed it for up to 12 steps, towards 0.12 eV/Å. Atoms tagged 0 stayed where the potentials put them, and those tagged 2 moved as one body. The undoped stacks' and crystalline oxides' values were calculated beforehand in the DFT code, with the same PAW files. A threshold shift is the vacuum step of a blank, which is the same stack with a layer of HfO₂, less this stack's.", "check_against_measurements": "This method missed its check: for six elements, differences between mean shifts were 0.32 V off, where 0.25 was allowed and predicting no change gives 0.44. That supports a large change's direction, and not its size. The other quantities are unchecked. No measured shift was compared for Sn. Measured with Ti alone, in other stacks: about +0.25 V for 1 nm of its oxide (Maeng et al., Applied Physics Letters 96, 082905, 2010).", "limits": "There is no silicon channel, gate metal or fixed charge, and the layer was put at the interface by hand. The potentials have no explicit long-range electrostatics. PET-MAD's energies favour large dipoles more than r²SCAN's do, so it probably exaggerates differences between layers. The slab's free faces can set its gap. The melt's height is fixed by an assumed volume for each oxide, which the added thickness mostly repeats.", "note": "This is one small glass. Its step scatters from glass to glass by 0.6 to 1.2 V, depending on the layer, so only the mean of many is a prediction. A state's shares are as the DFT code divides it among the atoms, and another division would give other shares.", "zero_of_the_shifts": "The blank only adds HfO₂ to HfO₂, which should shift nothing, yet its vacuum step lies 0.26 ± 0.05 V from that of the stack with no layer, for an unknown cause. So the zero of these shifts is unsure by about that much, and those from the blank were mostly more negative than the measured ones. This layer's mean shift is negative from the blank and positive from the stack with no layer, so the calculation doesn't show which way it moves a threshold.", "threshold_shift_of_all_cells_V": {"mean": -0.177, "standard_error": 0.064, "cells": 120, "mean_from_the_stack_with_no_layer": 0.059}, "r2SCAN": {"vacuum_step_hafnia_less_silica_eV": -0.376, "slab_gap_eV": 1.778, "highest_filled_state_shares": {"O": 0.95, "Si": 0.01, "Hf": 0.04, "Sn": 0.01, "Ti": 0.0}, "lowest_empty_state_shares": {"O": 0.54, "Si": 0.06, "Hf": 0.0, "Sn": 0.39, "Ti": 0.01}, "threshold_shift_V": -0.358, "largest_force_left_eV_per_angstrom": 0.416, "dopants": {"Sn": {"effective_coordination_number": 5.04, "oxygen_bond_angstrom": 2.032, "share_of_its_oxygens_on_Si": 0.31, "share_of_its_oxygens_on_Hf": 0.69}, "Ti": {"effective_coordination_number": 3.98, "oxygen_bond_angstrom": 1.829, "share_of_its_oxygens_on_Si": 0.62, "share_of_its_oxygens_on_Hf": 0.25}}, "Si_O_Si_bridges": 40, "oxygens_on_one_Si": 16, "O_O_bonds": 0}, "structure_from_the_learned_potentials": {"cell_angstrom": [10.5, 10.5, 29.0], "elements": "O O Si O O O O O O O Si O O O Si Si O O Si Si O O Si Si O O Si O Si Si O Si Si Si Si Si O Si Si O Si O Si O O O O O Si O O O O O O Si O O O O O O O Si O O Si O O O O O O Hf Hf Hf O O O Hf O O O O O Hf O O O Hf Hf Hf O O O Hf O O O O O Hf O O O O O O O Hf O O O O Hf O Hf O O Hf Hf O O O Hf O O O O O Hf O Hf Hf Hf Hf O Hf O O O Hf O Hf O O Sn O Sn O O Ti O Sn O Sn O O O O Ti O Sn O O O O Sn", "tags": "101000101101001011110110100000111000111111111010111100001000001000010111221122212111221111121222212112122121221211111212211122222221111211122221111111111111111111111111", "positions_angstrom": [[8.511, 8.658, 10.125], [10.096, 2.97, 6.075], [3.429, 0.719, 15.152], [10.276, 7.886, 8.198], [8.275, 9.634, 7.555], [0.673, 5.413, 7.317], [8.109, 4.299, 10.448], [6.567, 9.819, 5.41], [1.24, 6.472, 9.809], [9.884, 10.015, 11.882], [7.968, 6.648, 6.424], [6.955, 6.847, 14.096], [10.433, 0.871, 7.62], [6.603, 4.826, 8.416], [8.589, 6.457, 13.81], [10.237, 1.318, 6.065], [4.742, 1.409, 10.868], [8.574, 4.876, 13.39], [9.218, 3.527, 14.116], [2.024, 6.497, 11.247], [8.426, 7.992, 5.568], [2.973, 3.835, 13.689], [5.546, 2.4, 9.84], [3.906, 7.888, 7.974], [3.642, 6.346, 11.006], [9.047, 0.356, 5.441], [1.273, 0.52, 8.451], [5.052, 3.951, 6.595], [8.095, 9.594, 5.942], [8.754, 8.41, 8.507], [5.531, 3.864, 10.561], [4.871, 7.338, 10.651], [1.485, 4.466, 13.471], [2.573, 0.771, 5.911], [4.541, 2.48, 7.045], [5.128, 10.182, 6.075], [1.914, 0.915, 15.688], [0.09, 0.627, 10.949], [8.749, 8.857, 11.764], [9.018, 7.416, 12.518], [6.653, 4.925, 10.035], [4.198, 0.041, 16.434], [3.903, 3.66, 15.051], [1.508, 5.14, 11.987], [1.869, 7.79, 12.233], [2.347, 10.496, 7.346], [9.422, 6.635, 15.178], [4.578, 6.407, 7.825], [8.64, 2.948, 9.653], [9.552, 1.823, 10.429], [6.214, 6.41, 10.472], [7.137, 2.164, 9.379], [7.896, 7.128, 7.993], [5.435, 1.147, 6.757], [3.135, 2.264, 6.249], [9.962, 4.317, 7.037], [7.588, 9.534, 12.728], [4.354, 2.448, 8.652], [2.32, 7.533, 7.735], [6.473, 6.124, 6.067], [8.878, 5.3, 6.314], [1.109, 0.936, 5.23], [4.324, 8.317, 9.464], [0.96, 6.769, 8.211], [9.624, 3.639, 8.484], [4.681, 8.892, 6.961], [5.628, 5.337, 7.218], [1.893, 1.854, 9.136], [3.78, 10.468, 5.151], [3.336, 10.239, 13.836], [1.346, 1.212, 11.798], [0.683, 10.19, 9.709], [5.67, 5.711, 21.838], [6.925, 2.209, 23.419], [0.628, 10.062, 16.317], [6.099, 2.318, 19.779], [8.393, 5.713, 22.025], [5.671, 2.21, 21.837], [5.633, 0.46, 23.794], [3.22, 7.465, 18.323], [5.631, 7.466, 23.794], [6.979, 7.322, 19.726], [7.451, 0.327, 16.429], [1.616, 8.595, 15.232], [0.378, 3.962, 23.786], [9.509, 7.462, 22.312], [9.728, 10.136, 14.998], [9.733, 7.56, 20.11], [9.772, 3.963, 20.18], [3.364, 0.474, 18.541], [5.911, 9.331, 16.653], [6.927, 9.208, 23.419], [4.768, 2.172, 18.28], [3.145, 2.212, 22.034], [5.673, 9.207, 21.836], [9.508, 3.962, 22.311], [0.379, 0.461, 23.787], [4.588, 3.9, 20.199], [8.395, 9.211, 22.026], [1.905, 4.117, 19.751], [6.123, 9.704, 14.64], [4.257, 7.464, 22.324], [1.786, 0.438, 19.93], [8.074, 7.46, 23.842], [2.82, 3.962, 23.846], [4.484, 7.456, 20.157], [5.632, 3.964, 23.794], [4.192, 5.63, 18.349], [8.072, 3.962, 23.838], [1.67, 9.21, 23.419], [2.045, 9.312, 17.982], [0.378, 7.462, 23.787], [0.062, 3.938, 17.931], [7.111, 4.144, 19.993], [5.747, 5.665, 19.709], [0.25, 3.397, 13.502], [0.638, 2.209, 19.435], [0.421, 5.706, 21.83], [7.25, 9.352, 18.316], [1.671, 5.709, 23.418], [6.926, 5.712, 23.419], [9.372, 3.921, 15.684], [7.034, 0.531, 19.968], [7.247, 7.623, 16.629], [9.508, 0.462, 22.313], [3.143, 9.214, 22.034], [2.819, 0.462, 23.849], [3.143, 5.713, 22.032], [0.418, 2.21, 21.832], [8.074, 0.46, 23.841], [4.259, 0.462, 22.325], [9.724, 0.446, 20.121], [8.511, 0.505, 18.348], [0.666, 9.211, 19.687], [5.934, 9.232, 19.88], [4.259, 3.964, 22.322], [9.416, 5.993, 18.056], [0.176, 5.407, 16.272], [2.241, 2.121, 18.212], [0.42, 9.207, 21.832], [8.391, 2.211, 22.025], [1.672, 2.211, 23.418], [2.817, 7.462, 23.847], [0.623, 5.662, 19.535], [5.257, 4.582, 15.05], [9.85, 9.11, 17.956], [3.385, 3.765, 18.363], [10.353, 1.122, 17.749], [7.983, 0.304, 14.459], [1.31, 5.516, 14.667], [3.059, 3.975, 16.387], [2.636, 8.526, 13.797], [1.803, 7.462, 19.852], [2.827, 2.153, 10.881], [5.363, 8.416, 11.729], [8.433, 7.668, 18.358], [4.278, 2.078, 14.879], [4.276, 7.672, 13.992], [1.565, 6.232, 17.686], [6.769, 5.163, 17.737], [5.876, 8.302, 13.445], [8.347, 2.171, 13.847], [8.524, 4.152, 18.444], [4.643, 9.224, 18.37], [4.507, 0.409, 20.232], [4.68, 7.508, 16.597], [7.746, 2.348, 18.327], [6.006, 6.087, 16.085]]}, "structure_after_r2SCAN": {"cell_angstrom": [10.5, 10.5, 29.0], "elements": "O O Si O O O O O O O Si O O O Si Si O O Si Si O O Si Si O O Si O Si Si O Si Si Si Si Si O Si Si O Si O Si O O O O O Si O O O O O O Si O O O O O O O Si O O Si O O O O O O Hf Hf Hf O O O Hf O O O O O Hf O O O Hf Hf Hf O O O Hf O O O O O Hf O O O O O O O Hf O O O O Hf O Hf O O Hf Hf O O O Hf O O O O O Hf O Hf Hf Hf Hf O Hf O O O Hf O Hf O O Sn O Sn O O Ti O Sn O Sn O O O O Ti O Sn O O O O Sn", "tags": "101000101101001011110110100000111000111111111010111100001000001000010111221122212111221111121222212112122121221211111212211122222221111211122221111111111111111111111111", "positions_angstrom": [[8.405, 8.694, 10.069], [10.096, 2.97, 6.075], [3.202, 1.047, 14.8], [10.276, 7.886, 8.198], [8.275, 9.634, 7.555], [0.673, 5.413, 7.317], [8.075, 4.33, 10.429], [6.567, 9.819, 5.41], [1.233, 6.468, 9.762], [9.732, 10.026, 11.845], [7.968, 6.648, 6.424], [6.663, 6.983, 13.902], [10.433, 0.871, 7.62], [6.603, 4.826, 8.416], [8.274, 6.531, 13.658], [10.237, 1.318, 6.065], [4.776, 1.426, 10.965], [8.198, 4.98, 13.177], [8.914, 3.632, 13.816], [1.96, 6.621, 11.194], [8.426, 7.992, 5.568], [2.643, 3.83, 13.49], [5.472, 2.449, 9.855], [3.906, 7.888, 7.974], [3.585, 6.416, 11.056], [9.047, 0.356, 5.441], [1.273, 0.52, 8.451], [5.052, 3.951, 6.595], [8.095, 9.594, 5.942], [8.754, 8.41, 8.507], [5.48, 3.902, 10.578], [4.82, 7.358, 10.617], [1.186, 4.536, 13.311], [2.573, 0.771, 5.911], [4.541, 2.48, 7.045], [5.128, 10.182, 6.075], [1.644, 1.26, 15.185], [-0.098, 0.619, 10.883], [8.581, 8.908, 11.693], [8.813, 7.469, 12.414], [6.609, 4.941, 10.036], [3.82, 0.174, 16.01], [3.649, 3.876, 14.811], [1.304, 5.385, 11.957], [1.766, 8.042, 11.976], [2.347, 10.496, 7.346], [9.076, 6.698, 15.034], [4.578, 6.407, 7.825], [8.561, 2.983, 9.615], [9.435, 1.832, 10.367], [6.151, 6.431, 10.449], [7.055, 2.208, 9.372], [7.896, 7.128, 7.993], [5.435, 1.147, 6.757], [3.135, 2.264, 6.249], [9.962, 4.317, 7.037], [7.409, 9.624, 12.599], [4.354, 2.448, 8.652], [2.32, 7.533, 7.735], [6.473, 6.124, 6.067], [8.878, 5.3, 6.314], [1.109, 0.936, 5.23], [4.24, 8.35, 9.454], [0.96, 6.769, 8.211], [9.624, 3.639, 8.484], [4.681, 8.892, 6.961], [5.628, 5.337, 7.218], [2.133, 1.54, 9.414], [3.78, 10.468, 5.151], [3.208, 10.758, 13.254], [1.055, 1.231, 11.868], [0.532, 10.187, 9.668], [5.274, 5.98, 21.572], [6.529, 2.478, 23.153], [0.381, 10.459, 16.063], [5.718, 2.527, 19.534], [7.998, 5.982, 21.758], [5.275, 2.479, 21.571], [5.237, 0.729, 23.528], [2.831, 7.705, 18.054], [5.236, 7.735, 23.528], [6.602, 7.552, 19.416], [7.122, 0.58, 16.187], [1.448, 8.995, 14.868], [-0.018, 4.231, 23.52], [9.114, 7.73, 22.046], [9.44, 10.333, 14.792], [9.349, 7.83, 19.841], [9.393, 4.245, 19.94], [2.998, 0.727, 18.322], [5.558, 9.563, 16.411], [6.531, 9.477, 23.153], [4.402, 2.372, 18.012], [2.75, 2.481, 21.768], [5.278, 9.476, 21.57], [9.112, 4.23, 22.045], [-0.017, 0.73, 23.52], [4.193, 4.137, 19.911], [7.999, 9.48, 21.76], [1.512, 4.362, 19.487], [5.863, 9.969, 14.393], [3.862, 7.733, 22.058], [1.438, 0.687, 19.667], [7.679, 7.729, 23.576], [2.424, 4.231, 23.58], [4.099, 7.727, 19.861], [5.236, 4.233, 23.528], [3.817, 5.88, 18.085], [7.677, 4.23, 23.572], [1.274, 9.479, 23.153], [1.674, 9.596, 17.67], [-0.018, 7.73, 23.52], [-0.366, 4.072, 17.7], [6.709, 4.384, 19.778], [5.359, 5.921, 19.466], [-0.084, 3.53, 13.139], [0.264, 2.478, 19.187], [0.025, 5.974, 21.564], [6.896, 9.587, 18.061], [1.276, 5.978, 23.152], [6.531, 5.98, 23.153], [9.117, 3.953, 15.379], [6.68, 0.758, 19.71], [6.889, 7.851, 16.375], [9.112, 0.731, 22.047], [2.747, 9.483, 21.767], [2.423, 0.731, 23.582], [2.748, 5.982, 21.766], [0.022, 2.478, 21.566], [7.678, 0.729, 23.575], [3.863, 0.731, 22.059], [9.374, 0.736, 19.831], [8.157, 0.739, 18.078], [0.283, 9.482, 19.423], [5.565, 9.478, 19.619], [3.864, 4.233, 22.056], [9.032, 6.192, 17.851], [-0.193, 5.47, 16.103], [1.868, 2.371, 17.936], [0.024, 9.476, 21.565], [7.995, 2.48, 21.759], [1.276, 2.48, 23.152], [2.422, 7.731, 23.581], [0.252, 5.939, 19.326], [4.895, 4.922, 14.709], [9.492, 9.347, 17.688], [3.032, 4.001, 18.132], [10.036, 1.323, 17.434], [7.702, 0.502, 14.254], [1.003, 5.504, 14.565], [2.83, 4.16, 16.155], [2.454, 8.887, 13.476], [1.419, 7.743, 19.574], [2.886, 1.272, 11.288], [5.316, 8.557, 11.558], [8.095, 7.915, 18.089], [4.174, 2.332, 14.67], [4.034, 8.059, 13.801], [1.197, 6.42, 17.459], [6.387, 5.343, 17.495], [5.73, 8.507, 13.285], [8.038, 2.293, 13.492], [8.124, 4.388, 18.283], [4.285, 9.53, 18.086], [4.154, 0.681, 19.973], [4.331, 7.745, 16.376], [7.384, 2.583, 18.104], [5.639, 6.306, 15.894]]}, "run_times": ["melt and quench of 2 cells with the learned potential PET-MAD, 64 runs (168 atoms): 2,033 to 5,583 s each on 4 vCPUs (AMD EPYC, Intel Xeon).", "r²SCAN relaxation, 127 runs (168 atoms): 109 to 1,089 s each on 16 vCPUs (AMD EPYC, Intel Xeon).", "HSE06 single point, 3 runs (168 atoms): 490 to 1,494 s each on 16 vCPUs (AMD EPYC, Intel Xeon)."]}